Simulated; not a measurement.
{"formula": "Ni5Sb(PO4)6", "space_group": "R3", "property": "Mössbauer parameters", "of": {"nucleus": "121Sb"}, "method": {"name": "r²SCAN", "program": "dft", "known_error": "In our tests its isomer shifts missed 16 measured ones by 0.5 mm/s on average, and its quadrupole couplings missed 83 measured ones of various elements, three of them Sb's, by 10% in the median."}, "notes": ["The parameters are for atoms at rest. Velocities are for the γ ray of 37.13 keV. They are calculated without the U, on the structure and in the magnetic order that r²SCAN+U gave. The coupling is eQVzz, for the ground level's tabulated quadrupole moment Q of −543 mb (Stone, IAEA, INDC(NDS)-0833, 2021).", "The hyperfine field rests on the calculated magnetic order, leaves out its orbital and dipolar parts, and isn't given as a value. At Sb in Pd₂MnSb it was 15% too large (Phys. Rev. C 13, OSTI 7362589).", "The isomer shift is against InSb, from the density at the nucleus by a straight line that is fitted to the measured shifts of 16 sites. In our tests that line put InSb itself at +0.47 mm/s, and not at zero. How well it ranks similar crystals hasn't been tested.", "Spin–orbit coupling is left out, which can move the gradients at and beside Sb. In our tests it moved some heavy elements' by next to nothing, and Bi's in Bi₂Se₃ by over half.", "The gradients are those of the magnetic state, whose order, uneven filling of the orbitals or slight distortion can give a site a gradient or an asymmetry that the structure's symmetry forbids.", "The remaining notes are on the crystal's structure and ground state.", "In our tests on oxides of divalent Mn or Ni, the gap in r²SCAN with a U was mostly too narrow, by up to 1.8 eV.", "r²SCAN+U can choose the wrong magnetic order, or give one to a crystal that really has none."], "caution": "The crystal's structure or ground state is in some doubt; see the notes after the results.", "values": {"sites": {"Sb": {"isomer_shift_mm_per_s": 9.42, "quadrupole_coupling_mm_per_s": 0.19, "Vzz_1e21_V_per_m2": -0.44, "asymmetry": 0, "Vzz_axis": "along c", "contact_hyperfine_field_T": null}}}, "structure": {"cell": {"a": 8.526, "c": 20.448}, "sites": [["Ni", "3a", 0, 0, 0], ["Ni", "3a", 0, 0, 0.1352], ["Ni", "3a", 0, 0, 0.3568], ["Ni", "3a", 0, 0, 0.4964], ["Ni", "3a", 0, 0, 0.6374], ["Sb", "3a", 0, 0, 0.8542], ["P", "9b", 0.0069, 0.7067, 0.2442], ["P", "9b", 0.0373, 0.3659, 0.4115], ["O", "9b", 0.0054, 0.8297, 0.5696], ["O", "9b", 0.0255, 0.8427, 0.921], ["O", "9b", 0.0173, 0.8097, 0.3062], ["O", "9b", 0.1354, 0.4701, 0.4752], ["O", "9b", 0.1388, 0.6716, 0.8511], ["O", "9b", 0.1655, 0.4482, 0.3535], ["O", "9b", 0.1614, 0.4876, 0.091], ["O", "9b", 0.1779, 0.4673, 0.733]], "relaxed_in": "r²SCAN+U (U = 2.4 eV on Ni)", "starting_structure": "a calculated one from the Alexandria database"}, "ground_state": {"method": "r²SCAN+U", "program": "dft", "energy_above_hull_meV_per_atom": 115, "magnetic_order": "antiferromagnetic", "kind_of_order_is_decided_in_this_method": false}, "notes_on_the_results": {"notes": ["At Sb the calculation gives a contact hyperfine field of size 9.3 T.", "By Löwdin's projections, Sb's valence shell holds 0.93 s and 1.68 p electrons, of which the p orbital along the axis of Vzz holds 0.56 electrons, and the two across it 0.56 each on average. These counts move charge from anions to cations, so they compare only between sites with like neighbours, and to about 0.03 electron. In our tests an imbalance of under 0.2 electron followed the gradient poorly. In a few test crystals an s electron was worth about −19 mm/s of shift, and a p electron +1.", "The remaining notes are on the crystal's structure and ground state.", "The magnetic order is undecided, since the lowest states are too close to rank with confidence.", "The electrons with a U may settle in several states, and this is the lowest that a search found in this cell.", "The ground state's band edges weren't searched for again with spin–orbit coupling, so its gap with that may be too wide."]}, "run_times": {"this_property": ["r²SCAN single point, 3 runs (72 atoms, spin-polarised): from 1.7 min (16 k-points) to 4.5 min (49 k-points) on 16 vCPUs (AMD EPYC), summing to 11 min.", "r²SCAN single point with electric field gradients (72 atoms, 49 k-points, spin-polarised): 4.1 min on 16 vCPUs (AMD EPYC).", "Together these used 3.9 vCPU-hours."]}}